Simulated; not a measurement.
{"formula": "V4Mn5Al", "space_group": "P4/mmm", "property": "magnetocrystalline anisotropy and orbital moments", "method": {"name": "r²SCAN with spin–orbit coupling, in the projected form, by second variation, summed by tetrahedra", "program": "dft", "known_error": "On 20 ferromagnetic metals in our tests, given their measured structures and orders, it had the measured easy direction for 16 and the anisotropy constant within a factor of two for 10, but another order can reverse its sign. r²SCAN has no unique form for spins that can tilt. On 60 random magnets with small cells, in the DFT code but with smearing, older PAW data and coarser k-meshes, the spin–orbit part in its multicollinear form, which we trust less, differed from the projected form's by a median of 21%, and had the other sign for 6. In the projected form, second variation came within 10% of self-consistent runs for 56 of the 58 of those that had both."}, "notes": ["The anisotropy field is 2K/M, the magnetic hardness is √(K/μ₀M²), and the bound on the energy product is for a coercivity as large as that field.", "The anisotropy is for 0 K, and includes the dipolar energy. We haven't tested the orbital moments against measurements.", "The remaining notes are on the crystal's structure and ground state.", "r²SCAN can give a metal moments that are too large, or that the real one lacks, and can choose the wrong order.", "r²SCAN's large moments on V or Mn made several metals' volumes over 5% too large in our tests."], "structure": {"cell": {"a": 3.021, "c": 14.885}, "sites": [["V", "2g", 0, 0, 0.1007], ["V", "2g", 0, 0, 0.3029], ["Mn", "1c", 0.5, 0.5, 0], ["Mn", "2h", 0.5, 0.5, 0.1992], ["Mn", "2h", 0.5, 0.5, 0.3954], ["Al", "1b", 0, 0, 0.5]], "relaxed_in": "r²SCAN", "starting_structure": "a calculated one from the Alexandria database"}, "values": {"anisotropy_constant_MJ_per_m3": 0.21, "anisotropy_energy_meV_per_magnetic_atom": 0.019, "easy_axis": "c", "direction_is_clear_of_the_k_point_error": true, "anisotropy_field_T": 1.3, "magnetic_hardness_parameter": 1.29, "bound_on_the_energy_product_kJ_per_m3": 31, "spin_magnetisation_T": 0.4, "orbital_moments_μB": {"spins along c": {"V1": -0.025, "V2": -0.023, "Mn1": 0.008, "Mn2": 0.009, "Mn3": 0.012}, "spins along a": {"V1": -0.025, "V2": -0.022, "Mn1": 0.009, "Mn2": 0.009, "Mn3": 0.013}}}, "ground_state": {"method": "r²SCAN", "program": "dft", "energy_above_hull_meV_per_atom": null, "magnetic_order": "ferrimagnetic"}, "notes_on_the_results": {"notes": ["In the calculated order, spins are opposed in all of the Mn3–V2 pairs at 2.54 Å and in all of the Mn2–V1 pairs at 2.59 Å. An element's sites are numbered as they come in the structure. The real crystal's pattern can be another.", "Spin–orbit coupling is added to the collinear state by second variation. In r²SCAN the spin moments within atomic spheres are V1 −2.11, V2 −2.00, Mn1 2.89, Mn2 2.95, Mn3 3.01, Al −0.13 μB. The magnetic atoms are taken to be those of V1, V2, Mn1, Mn2 and Mn3.", "The easy axis is c. Spins at right angles to it, along a, cost 0.0195 meV per magnetic atom more, so K = 0.207 MJ/m³, to within about 0.010 from the k-points and how they are summed.", "In meV per magnetic atom, the energy along a less that along c is made of +0.0205 from spin–orbit coupling in second variation with smearing, +0.0004 from removing the smearing and −0.0015 from the dipolar fields between the atoms (without a sample's shape). Half the change in each element's spin–orbit energy is V +0.0032, Mn +0.0167, Al +0.0005. That splits what two elements cause together equally between them, and would add up to the first part if second order were exact.", "Orbital moments are means over a site's atoms, projected on orthogonalised (Löwdin) atomic orbitals, in second variation, and positive where parallel to the atom's spin.", "The dipolar part is summed over the spin density of the run without spin–orbit coupling. It leaves out each atom's field on itself, taking an atom to be all the points that lie nearest to it. With touching spheres as the atoms, it would be −0.0012 meV per magnetic atom, in place of −0.0015.", "In its projected form, r²SCAN sees the spin density only along the direction that is being tested, so a tilt of the spins away from that direction has no exchange field.", "The finest k-mesh has 2,304 points. The directions' energies are summed on it by tetrahedra, which have no smearing but converge more slowly with the k-mesh. The density, the spin and orbital moments and the elements' shares have a Gaussian smearing of 0.1 eV. The PAW data and the cutoff, of 528 eV, are the defaults of the DFT code.", "The remaining notes are on the crystal's structure and ground state.", "The energy above the hull isn't given."]}, "run_times": {"this_property": ["r²SCAN single point (10 atoms, 288 k-points, spin-polarised): 36 s on 4 vCPUs (Intel Xeon).", "NumPy and SciPy, dipolar sum over the spin density: 9 s on 4 vCPUs (Intel Xeon).", "r²SCAN single point with force-theorem magnetic anisotropy, continued from the converged state (10 atoms, 288 k-points, 2,304-point k-mesh for the non-self-consistent bands, spin-polarised): 5.4 min on 4 vCPUs (Intel Xeon).", "Together these used 25 vCPU-minutes."]}}